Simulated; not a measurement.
{"formula": "Rb2HfCl6", "space_group": "Fm-3m", "property": "band gap", "method": {"name": "HSE06, without phonons or spin–orbit coupling, but for the values that name the coupling", "program": "dft"}, "notes": ["The change that spin–orbit coupling makes to the gap is from HSE06 made self-consistent with it."], "values": {"band_gap_eV": 5.41, "gap_type": "direct", "valence_top_at": "Γ", "conduction_bottom_at": "Γ", "least_direct_gap_eV": 5.41, "band_gap_with_spin_orbit_eV": 5.31, "least_direct_gap_with_spin_orbit_eV": 5.31}, "structure": {"cell": {"a": 10.025}, "sites": [["Rb", "8c", 0.25, 0.25, 0.25], ["Hf", "4a", 0, 0, 0], ["Cl", "24e", 0.2442, 0, 0]], "relaxed_in": "r²SCAN+rVV10", "starting_structure": "a calculated one from the Alexandria database"}, "ground_state": {"method": "r²SCAN+rVV10", "program": "dft", "energy_above_hull_meV_per_atom": 0, "band_gap_eV": 4.48, "band_gap_with_spin_orbit_eV": 4.38, "magnetic_order": "none"}, "notes_on_the_results": {"on_the_method": {"known_error": "In our tests on ten ionic halides to which it gave 4 to 6 eV, HSE06 was 1.1 to 2.6 eV narrower than the measured band gap."}}, "run_times": {"this_property": ["HSE06 single point with band energies (9 atoms, 3×3×3 k-mesh, bands at 3 k-points): 12 s on 16 vCPUs (AMD EPYC).", "HSE06 single point (9 atoms, 16 k-points): 5 s on 16 vCPUs (AMD EPYC).", "HSE06+SOC single point (9 atoms, 16 k-points): 24 s on 16 vCPUs (AMD EPYC).", "Together these used 11 vCPU-minutes."]}}